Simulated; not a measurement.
{"step": "AlH(CH3)2* → AlH(CH3)* + CH3*", "covered_by": "I*, 6 in the cell, or 5.2 a nm²", "face": "Al₃Sc(111)", "about": "Part of a network of reactions for the thermal atomic layer deposition of Al3Sc on itself. The slab was cut from the crystal at rev-vdW-DF2's lattice (a = 4.094 Å), and is 7.3 Å thick, with its lowest 50% of atoms held and Al and Sc outermost. In rev-vdW-DF2 it had the lowest surface energy of 9 endings of 5 low-index faces that aren't polar, each in its smallest cell, at chemical potentials midway between those of the film's equilibria with its two neighbouring solids. In rev-vdW-DF2's tests of this slab with Cl, CO and an adatom, a finer k-mesh than the energies' moved an energy of adsorption by up to 0.03 eV (2.3%), a wider cell (where the site was the same) by 0.04 eV (2.8%), and more held layers by 0.11 eV (7.6%), where the percentages are of those energies' mean size.", "method": "Plane-wave PAW DFT in our DFT code. rev-vdW-DF2 made the structures and vibrations, from starts that learned potentials proposed, and r²SCAN+rVV10, optB88-vdW and RPBE are single points on those structures. optB88-vdW is close kin to rev-vdW-DF2, so their agreement shows little. RPBE has no dispersion, so it binds large fragments too weakly, to the slab and to each other. A star marks what is adsorbed. Energies are electronic, with no zero-point energy unless they say so. PET-MAD ran with D3 dispersion. The slab is Al48Sc16, with its lowest 32 atoms held, in a cell of 1.16 nm² by 25 Å, with a dipole correction. Its k-mesh is 2×2 shifted for structures and 3×3 shifted for energies, which are extrapolated from a Gaussian smearing of 0.2 eV. Each energy had a search for lower electronic states. rev-vdW-DF2's also tested for a magnet, and the other methods have spin only where it found one. In a bond or a structure the slab's atoms are marked (s) and the layer's (l), and z is from the slab's highest atom under the layer alone. Atoms count as bonded within 1.22 times the sum of their covalent radii plus 0.1 Å, and hollows of different stacking aren't told apart. Wavenumbers are with the slab held still, so by the reduced mass the stretch of a bond to one of its atoms is too low, by up to about half where that atom is much the lighter. The layer is held still too, so the stretch of a heavy atom's bond to one of its light atoms can be several times too low. The layer's copies are spectators, and whatever the equation names is added to them. Every structure has that same count, which stay whole on the slab but are arranged anew, and its energy is taken against the layer alone, as its own search arranged it, which needn't be the lowest way. What is added can squeeze the spectators into the rest of a small cell, which can cost more than on a wide face at this coverage. Only a metal atom that is added, bare or in a complex, may bond to spectators, and not if one of its ligands is their like. Any other bond to one counts as another species, and so as another step. Whether such a layer would form, or last at a process's temperature, isn't tested here. Each reactant and product is at its lowest found, in a cell of its own with the whole layer. But AlH(CH3)2* was sought by landing the free molecule, so a lower form may lie behind a barrier. A path may pass through such a form, and the values still count from the given one.", "the_layer_alone_in_rev-vdW-DF2": {"copies_by_their_bonds": {"I to 2 Al and 1 Sc": 4, "I to 1 Al and 1 Sc": 2}}, "search": "The learned potential PET-MAD began 18 scans and 40 guesses with the bonds half made, tried tops in 112 further arrangements of the spectators, and refined the lowest. DFT tried 3 of its lowest paths, and a lower one may exist. Moves between sites, of the spectators too, are taken to be faster than the step.", "known_errors": ["Against 15 barriers of small molecules on Ru, Rh, Ir and NiAl, derived from measurements (three are those of functionals that match molecular beams, one of them RPBE), the mean absolute error was 0.41 eV (46% of the mean size) in rev-vdW-DF2, 0.50 (55%) in r²SCAN+rVV10, 0.35 (39%) in optB88-vdW and 0.16 (18%) in RPBE. On average rev-vdW-DF2 put the 7 from the gas 0.56 eV (77%) too low, the 5 splittings on the surface 0.29 eV (31%) too low and the 3 recombinations 0.28 eV (22%) too high. In rev-vdW-DF2, 29 differences between them of over 0.2 eV (0.87 on average) were 58% off, and 86% had the right sign. So rev-vdW-DF2 missed our pass mark (0.2 eV and 25%, with differences under 50% off and 85% right in sign). RPBE met it. Trends between faces are barely tested. No measured case had a halogen, a precursor or a large ligand, or was on Mo or a silicide.", "In all 26 whole reactions that were checked against tabulated enthalpies (of metal halides, carbonyls and RuO₄), all four methods put the way from the gaseous precursor to the film too far uphill, by a mean 1.6 to 1.9 eV a molecule (47% to 57% of the mean size). Their spread doesn't show this error, and how it's shared among the steps is unknown.", "That check is of clean faces. Among spectators only two values were checked, water's binding among O on Ru and CO's barrier to burning among O on Rh (with 0.44 of a layer, against the measured 0.5), and the mean absolute error was 0.18 eV (20% of the mean size) in rev-vdW-DF2, 0.33 (37%) in r²SCAN+rVV10, 0.18 (21%) in optB88-vdW and 0.27 (30%) in RPBE. These are too few for a pass.", "A lower arrangement may exist. A fragment that is no step's reactant has seldom had such a start.", "Of 161 random states and tops on covered faces, a search twice as long from another seed found one lower by over 0.1 eV for 29 (18%), by 1.12 eV at most, and only a higher one for 25. It found one for 1 of the 2 that had none.", "In 14 random cases with no spin in the narrower cells, VASP's r²SCAN+rVV10 gave the saddles' heights over their two ends within 0.008 eV of this program's on average (1.0% of their mean size), and 0.04 eV at worst."], "outcome": "On the lowest proposed path DFT couldn't converge this step's saddle, so the barrier is only an estimate, which may be too high or too low. The top is no stationary point: DFT relaxed it with its reacting coordinates held where PET-MAD's path was highest, and with springs on any other bond within the adsorbate that was about to part. ", "top_above_the_reactants_eV": {"clean": {"rev-vdW-DF2": 0.45, "r²SCAN+rVV10": 0.53, "optB88-vdW": 0.42, "RPBE": 0.44}}, "top_above_the_free_molecule_eV": {"clean": {"rev-vdW-DF2": -1.17, "r²SCAN+rVV10": -1.28, "optB88-vdW": -1.17, "RPBE": -0.45}}, "top_above_the_products_eV": {"clean": {"rev-vdW-DF2": 0.65, "r²SCAN+rVV10": 0.71, "optB88-vdW": 0.62, "RPBE": 0.59}}, "reaction_energy_eV": {"covered": {"rev-vdW-DF2": -0.03, "r²SCAN+rVV10": -0.08, "optB88-vdW": 0.01, "RPBE": 0.07, "range": "0.15 eV, of values near zero (0.09 eV without RPBE)", "signs": "differ, but only by RPBE's"}, "clean": {"rev-vdW-DF2": -0.2, "r²SCAN+rVV10": -0.18, "optB88-vdW": -0.2, "RPBE": -0.15}}, "entrance": "PET-MAD pressed the molecule through the layer onto the slab and lifted it off in several ways, and DFT relaxed only the highest point of the lowest one or two, with the height of its centre held and springs that keep its bonds from stretching far, which can raise it. A point whose layer then moved by over 0.8 Å is passed over, so the easiest way in may be lower. It lay 4.3 Å from the slab, and at -0.37 eV against the free molecule in rev-vdW-DF2. So no clear barrier over the gas was seen, but the potential may hide one further in.", "in_rev-vdW-DF2": {"apart": {"AlH(CH3)2*": "Al to 1 Sc; H to 1 Sc; Al to a spectator's I", "AlH(CH3)*": "Al to 2 Al and 1 Sc; H to 1 Al; Al to a spectator's I", "CH3*": "C to 1 Al and 1 Sc; H to 1 Sc"}, "at_the_top": {"bonds_to_the_slab_Å": {"Al1–Al(s)": [2.63, 2.73, 2.84], "C2–Al(s)": [2.14], "H10–Al(s)": [1.76]}, "own_bonds_Å": {"Al1–C2": 2.32, "Al1–C6": 1.97, "Al1–H10": 1.72}, "bader_charge_e": "not given, as its basins were doubtful", "work_function_eV": {"the_layer_alone": 4.58, "with_it": 4.52}, "to_the_nearest_spectators_Å": ["H3–I(l) 2.70", "H5–I(l) 2.87", "H10–I(l) 3.06"], "structure_Å": "Al1 0.00 0.00 2.01; C2 -2.29 -0.36 1.93; H3 -2.93 0.54 1.99; H4 -1.81 -0.33 2.93; H5 -2.96 -1.23 2.07; C6 0.35 -0.26 3.93; H7 0.00 0.63 4.49; H8 1.42 -0.40 4.14; H9 -0.20 -1.14 4.30; H10 -0.53 1.58 1.57; Al(s) -0.32 1.61 -0.17; Al(s) 1.11 -0.95 -0.18; Al(s) -1.71 -0.96 -0.04; I(l) -4.63 2.62 2.31; I(l) -2.09 -3.94 2.41; I(l) -0.42 4.57 2.23"}}, "notes": ["AlH(CH3)2* is bound differently on the clean face (Al to 2 Al and 1 Sc; C to 1 Sc; H to 1 Al and 1 Sc), so the two faces' values are of unlike states."], "doubts": ["Some of these results are doubtful; see the notes after them."], "notes_on_the_results": {"doubts": ["In rev-vdW-DF2 2 of 6 starts of AlH(CH3)2* didn't stay as they were. The lowest of those became Al(CH3)2* + H*, 0.05 eV above the given state, which may be short-lived.", "In rev-vdW-DF2 1 of 6 starts of AlH(CH3)2* on the clean face didn't stay as they were. The lowest of those became Al(CH3)2* + H*, 0.02 eV below the given state, which may be short-lived.", "In rev-vdW-DF2 1 of 5 starts of AlH(CH3)* on the clean face didn't stay as they were. The lowest of those became Al(CH3)* + H*, 0.14 eV above the given state, which may be short-lived."]}, "run_times": ["a search for a fragment's layers with the learned potential PET-MAD (76 atoms): 1,589 s on 16 vCPUs (AMD EPYC).", "anneals by molecular dynamics, and relaxations with a learned potential, and not DFT (70 atoms): 92 s on one shared H100.", "relaxations with a learned potential, and not DFT (70 atoms): 1 s on one shared H100.", "rev-vdW-DF2 relaxation of a slab in our DFT code, 5 runs (70 atoms): 42 to 57 s each on 16 vCPUs (AMD EPYC, Intel Xeon).", "rev-vdW-DF2 single point on a slab in our DFT code, with a search for lower electronic states, 4 runs (70 to 80 atoms): 21 to 315 s each on 16 vCPUs (AMD EPYC, Intel Xeon).", "a search for a fragment's poses with the learned potential PET-MAD (74 atoms): 1,032 s on 16 vCPUs (AMD EPYC).", "a search for a step's saddles with the learned potential PET-MAD, 2 runs (74 to 80 atoms): 1,682 to 2,748 s each on 16 vCPUs (AMD EPYC, Intel Xeon).", "a search for a fragment's poses among spectators with the learned potential PET-MAD (80 atoms): 652 s on 16 vCPUs (Intel Xeon).", "rev-vdW-DF2 search for a saddle and its ends in our DFT code, with the learned potential PET-MAD choosing the steps (80 atoms): 3,608 s on 16 vCPUs (Intel Xeon).", "r²SCAN+rVV10 single point on a slab in our DFT code, with a search for lower electronic states, 2 runs (70 to 80 atoms): 115 to 138 s each on 16 vCPUs (AMD EPYC, Intel Xeon).", "optB88-vdW single point on a slab in our DFT code, with a search for lower electronic states, 2 runs (70 to 80 atoms): 25 to 58 s each on 16 vCPUs (AMD EPYC, Intel Xeon).", "RPBE single point on a slab in our DFT code, with a search for lower electronic states, 2 runs (70 to 80 atoms): 24 to 30 s each on 16 vCPUs (AMD EPYC).", "rev-vdW-DF2 force constants of an adsorbate by finite differences in our DFT code, 2 runs (80 atoms): 334 to 806 s each on 16 vCPUs (Intel Xeon)."]}